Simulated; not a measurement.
{"material": "amorphous Al₅₅Hf₂₄Si₂₁ oxynitride with 28% N", "nominal_atomic_percent": {"Al": 21.88, "Hf": 9.55, "N": 16.86, "O": 43.35, "Si": 8.36}, "how_its_cells_were_made": "The learned potential PET-MAD-S 1.6 cooled 6 melts of about 100 atoms (starting temperature 4000 to 4500 K) at 88 to 99 K/ps, with its pressure corrected to DFT's, to 45% of their starting temperature, and then to 300 K in a few ps. VASP, in r²SCAN+rVV10 without spin, then relaxed each glass's atoms and volume at 0 K. Springs kept the hot anions from pairing. So fast a quench leaves more disorder than a real glass has, and the composition may really crystallise or unmix.", "cells": 6, "density": {"method": "The volume that VASP's r²SCAN+rVV10 gave after the learned potential's quench.", "known_error": "It was 4% from the measured density (root mean square) in 45 oxide glasses and dense films.", "g_per_cm3": 4.84}, "thermal_conductivity": {"method": "Calculated by the harmonic theory of Allen and Feldman, in r²SCAN+rVV10 without spin, by our plane-wave PAW DFT code. That relaxed each cell's atoms again at its volume, to 0.003 eV/Å, and found its force constants by perturbation theory, at 500 eV and Γ. They were interpolated to 4×4×4 wavevectors, with the long-ranged forces of the Born charges. A mode's diffusivity sums its couplings to the others by the heat flux, and we gave that sum's delta function a Gaussian's standard deviation of 1.4 to 1.5 meV, which is four spacings of the lower half of the modes. The modes have Bose–Einstein statistics, and the structure is frozen at every temperature. Anharmonicity, the long free paths of sound waves, any electrons' heat and a film's interfaces are left out.", "known_error": "It usually reads low, and it failed its check on films. For about 55 bulk oxide glasses at room temperature, it gave a median 0.8 of the measured value, and 0.65 to 1.1 for eight in ten. About a quarter of those were measured as diffusivities, which we multiplied by our own heat capacities. For 19 oxide and nitride films the median was 0.8 too, but that range was 0.5 to 1.6, and it predicted the changes between one laboratory's films no better than assuming none. In–Zn and In–Ga–Zn oxides read 0.45 to 0.75, and no oxide of Hf or Zr could be checked. Other temperatures are nearly unchecked, and the cold values can be much lower still, as Si₃N₄'s was at 100 K.", "numerical_tests": "In tests on three to fourteen oxide cells each, other k-points, a higher cutoff or HSE06 moved the value at 300 K by under 2%. Twice the atoms moved Al₂O₃'s by 2%, and SiO₂'s by −1 ± 8%. VASP's force constants, with our own sum, agreed within 3% in two cells.", "cautions": ["Some of these results are doubtful; see the notes after them."], "at_300_k_w_per_m_k": 0.92, "its_standard_error_over_the_cells": 0.01, "by_cell_at_300_k_w_per_m_k": {"1": 0.93, "2": 0.903, "3": 0.935, "4": 0.88, "5": 0.918, "6": 0.951}, "thermal_diffusivity_at_300_k_mm2_per_s": 0.403, "by_temperature_w_per_m_k": {"100 K": 0.37, "150 K": 0.566, "200 K": 0.719, "250 K": 0.834, "300 K": 0.92, "400 K": 1.03, "500 K": 1.1, "600 K": 1.14}, "notes_on_the_results": {"cautions": ["In cell 2, some interpolated modes away from Γ are imaginary, and are left out."]}}, "minimum_thermal_conductivity": {"method": "Cahill and Pohl's formula, for comparison, with the speeds of sound from Voigt's averages of VASP's r²SCAN+rVV10 elastic constants. For those a learned potential proposed how the ions follow a strain.", "known_error": "For about 75 oxides and nitrides, the value at 300 K was a median 1.0 times the measured one, and 0.7 to 1.6 for eight in ten. Such cells' Young's moduli average about a fifth under the measured ones, so the speeds are probably a tenth low.", "longitudinal_and_transverse_speeds_km_per_s": [6.3, 3.45], "at_300_k_w_per_m_k": 1.2, "at_high_temperature_w_per_m_k": 1.4}, "thermodynamics": {"method": "Our harmonic sums over the same r²SCAN+rVV10 modes of our DFT code, at constant volume.", "known_error": "They weren't checked against measurements. They leave out anharmonicity, expansion, the glass transition and the configurational entropy.", "heat_capacity_j_per_g_k": {"100 K": 0.156, "150 K": 0.256, "200 K": 0.343, "250 K": 0.415, "300 K": 0.472, "400 K": 0.552, "500 K": 0.601, "600 K": 0.633}, "vibrational_entropy_at_300_k_j_per_k_and_mole_of_atoms": 14.8, "zero_point_energy_mev_per_atom": 89.1}, "vibrations": {"method": "Our sums over the same harmonic r²SCAN+rVV10 modes and Allen–Feldman diffusivities of our DFT code, with the cells pooled. A participation ratio is 1 where all atoms share a mode's energy equally.", "known_error": "They weren't checked against measurements. In four cells of various glasses, VASP's wavenumbers agreed within about 5 cm⁻¹ (root mean square). So small a cell describes the lowest band poorly, and overstates a localised mode's participation ratio.", "columns": ["per cent of the modes", "their mean diffusivity in mm²/s", "per cent of the conductivity at 300 K", "their mean participation ratio at Γ", "per cent of the infrared intensity at Γ, by the Born charges of every cell"], "by_wavenumber_per_cm": {"0 to 100": [5.0, 0.673, 12.7, 0.13, 0.6], "100 to 200": [12.5, 0.435, 19.8, 0.3, 2.2], "200 to 300": [13.4, 0.467, 21.0, 0.44, 4.5], "300 to 400": [13.6, 0.43, 17.6, 0.43, 8.0], "400 to 500": [12.0, 0.359, 11.3, 0.4, 12.5], "500 to 600": [11.1, 0.305, 7.5, 0.36, 15.0], "600 to 700": [9.7, 0.27, 4.7, 0.3, 16.8], "700 to 800": [7.9, 0.252, 2.8, 0.24, 13.7], "800 to 900": [6.3, 0.212, 1.5, 0.16, 11.0], "900 to 1000": [4.6, 0.174, 0.7, 0.11, 7.5], "1000 to 1100": [3.1, 0.153, 0.3, 0.07, 6.2], "1100 to 1200": [0.8, 0.067, 0.0, 0.03, 2.0]}}, "dielectric_response": {"method": "Perturbation theory in r²SCAN+rVV10 by our DFT code, on a shifted 2×2×2 mesh, with the ions' part from the harmonic modes at Γ. One soft mode can dominate that part in a cell, so these are medians over every cell.", "known_error": "These weren't themselves checked against measurements. In 356 oxide cells both constants were a median 2% above those of a method in VASP, whose static constant erred by about 25% against measured oxides. That one was 1.6 to 1.8 times too high for five of nine films with much La or Zr, and only 0.4 to 0.6 of the four highest measured constants, those of Nb₂O₅, SrTa₂O₆, LaLuO₃ and a bismuth borate.", "electronic_dielectric_constant": 3.59, "static_dielectric_constant": 11.2, "mean_born_charges_e": {"Al": 2.81, "Hf": 4.44, "N": -2.44, "O": -2.06, "Si": 3.23}}, "run_times": ["r²SCAN+rVV10 relaxation, perturbation theory with a field and Allen–Feldman sums in our DFT code, 6 runs (98 to 103 atoms): 421 to 565 s each on 16 vCPUs (AMD EPYC)."]}